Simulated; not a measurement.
{"formula": "Ag5AuF8", "space_group": "I-4", "property": "band gap", "method": {"name": "HSE06, without phonons or spin–orbit coupling, but for the values that name the coupling", "program": "dft", "known_error": "In our tests on 80 compounds of Cu or Ag, HSE06 missed the measured gap by 0.35 eV on average, and was usually too narrow."}, "notes": ["The change that spin–orbit coupling makes to the gap is from HSE06 made self-consistent with it."], "values": {"band_gap_eV": 1.69, "gap_type": "direct", "valence_top_at": "Γ", "conduction_bottom_at": "Γ", "least_direct_gap_eV": 1.69, "band_gap_with_spin_orbit_eV": 1.74, "least_direct_gap_with_spin_orbit_eV": 1.74}, "structure": {"cell": {"a": 7.08, "c": 7.847}, "sites": [["Ag", "2a", 0, 0, 0], ["Ag", "8g", 0.1178, 0.2703, 0.6039], ["Au", "2c", 0, 0.5, 0.25], ["F", "8g", 0.0248, 0.224, 0.2594], ["F", "8g", 0.1128, 0.3146, 0.9223]], "relaxed_in": "r²SCAN", "starting_structure": "a calculated one from the Alexandria database"}, "ground_state": {"method": "r²SCAN", "program": "dft", "energy_above_hull_meV_per_atom": 45, "band_gap_eV": 0.53, "band_gap_with_spin_orbit_eV": 0.54, "magnetic_order": "none"}, "run_times": {"this_property": ["HSE06 single point with band energies (14 atoms, 108 k-points, bands at 2 k-points): 75 s on 16 vCPUs (AMD EPYC).", "HSE06 single point (14 atoms, 3×3×3 k-mesh): 13 s on 16 vCPUs (AMD EPYC).", "HSE06+SOC single point (14 atoms, 3×3×3 k-mesh): 81 s on 16 vCPUs (AMD EPYC).", "Together these used 45 vCPU-minutes."]}}